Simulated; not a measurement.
{"formula": "Y2SnTe", "space_group": "P4/mmm", "property": "relaxed structure and formation energy", "method": {"name": "r²SCAN+rVV10", "program": "dft", "known_error": "On compounds with a large volume per atom in our tests, it missed measured formation enthalpies by 0.06 eV per atom and volumes by 1.7% on average. Its competing phases and elements may have used any of our builds. Put on one zero, their energies agreed within 0.13 meV per atom in nine of ten, but about one magnetic run in fifty ended in another state."}, "notes": ["A learned potential took the relaxation's first steps, and DFT finished it. No distortion of lower symmetry was looked for, except any that an order of spins or orbitals brings, so the crystal may be unstable against one.", "The values with spin–orbit coupling rest on a further run, with no atom moved. All the others leave it out.", "The hull is built from a list of measured and predicted phases of these elements, in the same method. Most of those were relaxed by a learned potential and then loosely by DFT, which in a few left the potential's cell as it was.", "In our tests the cohesive energies of 22 transition metals missed by 0.4 eV per atom on average, and a compound carries its elements' errors in proportion.", "The states at the Fermi level are averaged over about 0.1 eV.", "A label such as Y1 counts that element's sites, in the structure's order.", "The formation energy is relative to hcp Y (ferromagnetic in r²SCAN+rVV10, unlike the real metal; the moments lower that metal by about 40 meV per Y atom), grey Sn and trigonal Te."], "structure": {"cell": {"a": 4.374, "c": 6.158}, "sites": [["Y", "1a", 0, 0, 0], ["Y", "1d", 0.5, 0.5, 0.5], ["Sn", "1b", 0, 0, 0.5], ["Te", "1c", 0.5, 0.5, 0]], "relaxed_in": "r²SCAN+rVV10", "before_relaxation": {"source": "a calculated one, made by putting other elements into a structure from the Materials Project or the Crystallography Open Database and relaxing it with the learned potential PET-OMat", "space_group": "P4/mmm", "cell": {"a": 4.388, "c": 6.186}, "sites": [["Y", "1a", 0, 0, 0], ["Y", "1d", 0.5, 0.5, 0.5], ["Sn", "1b", 0, 0, 0.5], ["Te", "1c", 0.5, 0.5, 0]]}}, "values": {"formation_energy_eV_per_atom": -1.281, "energy_above_hull_meV_per_atom": 19, "cohesive_energy_eV_per_atom": 4.94, "band_gap_eV": 0.0, "states_at_fermi_level_per_eV_per_atom": 0.24, "unenhanced_sommerfeld_coefficient_mJ_per_K2_per_mol_of_atoms": 0.57, "density_g_per_cm3": 5.98, "volume_Å3_per_atom": 29.46, "magnetic_order": "none", "formation_energy_with_spin_orbit_eV_per_atom": -1.279, "band_gap_with_spin_orbit_eV": 0.0, "states_at_fermi_level_with_spin_orbit_per_eV_per_atom": 0.22, "dimensions_of_bonding": 3, "is_polar": false, "nearest_neighbours_Å": {"Y–Sn": 3.08, "Y–Te": 3.08}, "neighbours": {"Y1": "2 Sn at 3.08 Å and 4 Te at 3.09 Å", "Y2": "2 Te at 3.08 Å and 4 Sn at 3.09 Å", "Sn": "6 Y (2 at 3.08 and 4 at 3.09 Å) [octahedron]", "Te": "6 Y (2 at 3.08 and 4 at 3.09 Å) [TeY₆ octahedron]"}, "lowest_mixture_of_other_formulas": [{"formula": "Y3SnTe2", "space_group": "C2/c", "share_of_atoms": 0.75, "formation_energy_eV_per_atom": -1.426, "structure_is_from": "Alexandria"}, {"formula": "YSn", "space_group": "Cmcm", "share_of_atoms": 0.25, "formation_energy_eV_per_atom": -0.891, "structure_is_by_analogy": true}], "energy_above_that_mixture_meV_per_atom": 12}, "notes_on_the_results": {"notes": ["Through its 4 Te, Y1 shares edges with 4 Y, and corners with 12 Y (Y–Te–Y 90 to 180°). Through its 2 Te, Y2 shares corners with 10 Y (Y–Te–Y 90 to 180°). That count leaves out Sn.", "The crystal lies 19 meV per atom above another structure of this formula, one from Alexandria in space group I4_1/amd. That structure has a formation energy of −1.300 eV per atom and 29.6 Å³ per atom, and is listed with 8 atoms in its primitive cell. On its own mesh of k-points, that structure's gap is zero in r²SCAN+rVV10.", "No lower state came from starting with parallel spins.", "Its electrons could fill whole bands, but these overlap the next by at least 1.59 eV."]}, "run_times": {"relaxation_and_ground_state": ["r²SCAN+rVV10 single point, 4 runs (4 atoms): from 5 s (256 k-points, spin-polarised, light settings) to 10 s (72 k-points, spin-polarised) on 4 vCPUs, summing to 30 s.", "r²SCAN+rVV10 relaxation, 2 runs (4 atoms): 17 s (288 k-points, 5 steps) and 25 s (1,792 k-points, 4 steps) on 4 vCPUs (Intel Xeon).", "r²SCAN+rVV10 single point with band energies (4 atoms, 392 k-points, bands at 186 k-points): 6 s on 4 vCPUs (AMD EPYC 9R45).", "r²SCAN+rVV10 single point with density of states (4 atoms, 1,372 k-points): 19 s on 4 vCPUs (Intel Xeon Platinum 8259CL).", "r²SCAN+rVV10+SOC single point with density of states (4 atoms, 1,372 k-points): 27 s on 4 vCPUs (Intel Xeon 6975P-C).", "Together these used 8.3 vCPU-minutes."]}}